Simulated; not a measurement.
{"formula": "MoSeS3Cl", "space_group": "P-1", "property": "orbital make-up of the electronic states", "method": {"name": "r²SCAN+rVV10, with Löwdin's projections of the states", "program": "our DFT code", "known_error": "In our tests on 61 crystals, our DFT code and VASP agreed within 0.05 eV on a centre and 1 point on a share nine times in ten, but another choice of orbitals often changes a share by 10 to 60% of itself, and typically moves a centre by 0.1 eV, or by 0.3 for an early metal's d and 0.7 for a metal's p."}, "notes": ["Our DFT code projects the states on free atoms' orbitals, made orthogonal by Löwdin's method, and our own script averages over energy, so counts and shares are approximate.", "A shell's centre is the mean energy of the middle 80% of its filled states, over all its element's atoms, and its marks are the means around their 10% and 90% points. Its count includes its share of the bonds, so a formally empty shell has one too.", "Energies are from the valence-band top, and states are counted down to −17 eV. A shell may have gaps between its marks, so its centre is a mean and needn't be a level. Weight in a distant band can pull a mark far out, and the centre too.", "The shares of the highest filled and the lowest empty state are means over any states that are degenerate with them. Those within 0.3 eV can differ, since a flatter band nearby can outweigh that state.", "The rest of the states lies in shells that aren't named, such as most elements' outer s, or in no orbital, as between the atoms. Most metals' empty p shells aren't projected on, so their neighbours' counts and shares take in part of that weight.", "These states are calculated without spin–orbit coupling, which would split Se 4p.", "The remaining notes are on the crystal's structure and ground state.", "The gap in r²SCAN+rVV10 is typically 20 to 30% too narrow, by our tests."], "values": {"filled_shells": {"Mo 4d": {"electrons_per_atom": 5.1, "centre_eV": null, "lower_mark_eV": null, "upper_mark_eV": -0.5}, "Se 4p": {"electrons_per_atom": 3.8, "centre_eV": -3.14, "lower_mark_eV": null, "upper_mark_eV": -0.8}, "S 3p": {"electrons_per_atom": 4.1, "centre_eV": -3.34, "lower_mark_eV": null, "upper_mark_eV": -0.7}, "Cl 3p": {"electrons_per_atom": 5.5, "centre_eV": -1.63, "lower_mark_eV": -4.1, "upper_mark_eV": -0.7}}, "shares_within_0.3_eV_of_the_valence_band_top_percent": {"S 3p": 49, "Mo 4d": 34, "Cl 3p": 10, "Se 4p": 5, "the rest": 2}, "shares_within_0.3_eV_of_the_conduction_band_bottom_percent": {"S 3p": 50, "Mo 4d": 41, "Se 4p": 4, "Cl 3p": 1, "the rest": 4}, "shares_of_the_highest_filled_state_percent": {"S 3p": 70, "Mo 4d": 21, "Cl 3p": 4, "Se 4p": 4, "the rest": 2}, "shares_of_the_lowest_empty_state_percent": {"S 3p": 50, "Mo 4d": 37, "Se 4p": 7, "Cl 3p": 1, "the rest": 4}}, "structure": {"cell": {"a": 6.158, "b": 7.326, "c": 7.001, "alpha": 112.76, "beta": 100.2, "gamma": 104.76}, "sites": [["Mo", "2i", 0.2237, 0.4991, 0.0001], ["Se", "2i", 0.1327, 0.7115, 0.3394], ["S", "2i", 0.0205, 0.6696, 0.8394], ["S", "2i", 0.4002, 0.2118, 0.9314], ["S", "2i", 0.4654, 0.547, 0.7624], ["Cl", "2i", 0.256, 0.0779, 0.3896]], "relaxed_in": "r²SCAN+rVV10", "starting_structure": "a calculated one from the Open Quantum Materials Database"}, "ground_state": {"method": "r²SCAN+rVV10", "program": "our DFT code", "energy_above_hull_meV_per_atom": 53, "magnetic_order": "none"}, "notes_on_the_results": {"notes": ["Part of Mo 4d lies far down, among the s bands, which pull its lower mark down to −8.7 eV, and can pull its centre too, which comes out at −2.90 eV, so neither is given as a value.", "Part of Se 4p lies far down, among the s bands, which pull its lower mark down to −6.8 eV, so that isn't given as a value.", "Part of S 3p lies far down, among the s bands, which pull its lower mark down to −6.7 eV, so that isn't given as a value."]}, "run_times": {"this_property": ["Our DFT code, r²SCAN+rVV10 single point with density of states (12 atoms, 80 k-points, 810-point k-mesh for the density of states): 84 s on 16 vCPUs (Intel Xeon)."]}}